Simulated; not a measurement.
{"formula": "SiC", "space_group": "R3m", "property": "point defect", "of": {"defect": "C on Si's site", "site": ["Si", "3a", 0, 0, 0.2917]}, "method": {"name": "HSE06 supercell at one k-point, with the atoms held where r²SCAN left them after a search in PBEsol, and corrected for its size", "program": "VASP 6.6.1, with our DFT code for the band gap and the permittivities, and pydefect 0.10.1 for the correction"}, "notes": ["VASP then ran HSE06 on one of the defect's structures and on the perfect cell, with the atoms held. Those are the states that were stable in r²SCAN or might become so, and the hybrid hasn't tested any other charge. The valence-band top is the perfect cell's highest level, moved by r²SCAN's step from its k-point to the true top, and the gap of 2.6 eV is HSE06's by our DFT code.", "An electron that might trap itself beside it wasn't sought. Only the nearest neighbours are listed, so longer bonds may be left out.", "The remaining notes are on the crystal's structure and ground state.", "The gap in r²SCAN is typically 20 to 30% too narrow, by our tests."], "caution": "Some of these results are doubtful; see the notes after them.", "structure": {"cell": {"a": 3.079, "c": 60.41}, "sites": [["Si", "3a", 0, 0, 0], ["Si", "3a", 0, 0, 0.0834], ["Si", "3a", 0, 0, 0.2083], ["Si", "3a", 0, 0, 0.2917], ["Si", "3a", 0, 0, 0.4584], ["Si", "3a", 0, 0, 0.5833], ["Si", "3a", 0, 0, 0.7084], ["Si", "3a", 0, 0, 0.8333], ["C", "3a", 0, 0, 0.0312], ["C", "3a", 0, 0, 0.1146], ["C", "3a", 0, 0, 0.2395], ["C", "3a", 0, 0, 0.3229], ["C", "3a", 0, 0, 0.4896], ["C", "3a", 0, 0, 0.6147], ["C", "3a", 0, 0, 0.7397], ["C", "3a", 0, 0, 0.8646]], "relaxed_in": "r²SCAN", "starting_structure": "a measured one from the Crystallography Open Database"}, "values": {"host_band_gap_eV": 2.61, "stable_charges": [0], "transition_levels": []}, "ground_state": {"method": "r²SCAN", "program": "our DFT code", "energy_above_hull_meV_per_atom": 0, "magnetic_order": "none"}, "notes_on_the_results": {"notes": ["Charges from +2 to −2 were calculated, in a supercell of 144 atoms whose images lie 9.2 Å apart. There, at one mean-value k-point, away from Γ, VASP relaxed 17 defect structures with PBEsol, and then, with r²SCAN, the best at each charge that the defect held. A relaxation stops, often at its first step in the second functional, once it is predicted to gain under 4 meV more in the first or 8 meV in the second, and that gain is counted. One that runs out of steps may have up to 50 meV left. The size correction (after Kumagai and Oba) uses a static permittivity of 9.8 to 10.1 by axis. Of three sites it is on the one that is lowest at a charge of 0, by 0.02 and 0.05 eV in PBEsol. Its other charges were started only there, and on another site its levels may differ. Of the eight sites that Si has, only three were calculated.", "The defect is neutral at every Fermi level, with no level found in the gap. No positive state was found to be stable in the gap. No negative state was found to be stable in the gap.", "Counting from the valence-band top, the study from r²SCAN's energies, in the same gap, has no level in the gap.", "At a charge of 0, it has 4 C at 1.68 Å, where Si had 4 C at 1.89 Å.", "HSE06 often makes so wide a gap too narrow, by a few tenths of an eV or, in the widest, by over 2 eV, so levels may lie further from one edge or both than is given, and one just inside the true gap may be missed."], "on_the_method": {"known_error": "This sort of defect wasn't checked systematically, but donors' levels deeper than 0.1 eV were 0.3 eV from measured ones on average, and anion vacancies' 0.5 eV."}}, "run_times": {"this_property": ["Our DFT code, r²SCAN single point (16 atoms, 64 k-points): 6 s on 4 vCPUs (Intel Xeon 6975P-C).", "Our DFT code, HSE06 single point with band energies (16 atoms, 64 k-points, bands at 1 k-point): 32 s on 16 vCPUs (Intel Xeon).", "Our DFT code, r²SCAN single point with band energies (16 atoms, 121 k-points, bands at 4 k-points): 5 s on 4 vCPUs (AMD EPYC 9R45).", "Our DFT code, r²SCAN DFPT Γ-point phonons, permittivity and Born charges with their ground state (16 atoms, 64 k-points, further k-points of its own for the field's response): 25 s on 16 vCPUs (AMD EPYC).", "pydefect, finite-size charge corrections, 14 runs: 2 to 4 s each on 4 vCPUs (AMD EPYC), summing to 38 s.", "Its runs, timed or not, include those on the perfect crystal, and the semilocal search for the defect's structures."]}}